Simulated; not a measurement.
{"formula": "Ba3MgNb2O9", "space_group": "P-3m1", "property": "point defect", "of": {"defect": "La on Ba's site", "site": ["Ba", "1a", 0, 0, 0]}, "method": {"name": "r²SCAN supercell at one k-point, searched from several starting structures in PBEsol, relaxed in VASP, given its energies by single points in our DFT code, corrected for its size, and set against HSE06's band edges", "program": "VASP 6.6.1 for the supercells' structures, with our DFT code for their energies, our DFT code for the band edges and the permittivity, and pydefect 0.10.1 for the correction", "known_error": "Twenty donors' levels were 0.15 eV from measured ones on average, but the seven deeper than 0.1 eV were 0.4 off and the worst 1.4; formation energies were 0.5 eV off for Schottky and Frenkel pairs, nearly all in halides, and a like calculation of neutral oxygen vacancies was 0.8 eV off. All those tests but the oxygen vacancies' had VASP's energies for the supercells, and not our DFT code's. The cells weren't relaxed again in our DFT code, which would usually change the energies only slightly."}, "notes": ["Charges from +1 to −1 were calculated, in a supercell of 90 atoms whose images lie 10.0 Å apart. There, at one mean-value k-point, away from Γ, VASP relaxed nine defect structures with PBEsol, and then, with r²SCAN, the best at each charge that the defect held. A relaxation stops, often at its first step in the second functional, once it is predicted to gain under 4 meV more in the first or 8 meV in the second, and that gain is counted. One that runs out of steps may have up to 50 meV left. The size correction (after Kumagai and Oba) uses a static permittivity of 27 to 45 by axis. Of two sites it is on the one that is lowest at a charge of +1, by 0.05 eV in PBEsol. Its other charges were started only there, and on another site its levels may differ.", "Only the nearest neighbours are listed, so longer bonds may be left out. In such a compound of Nb, HSE06's gap may be too wide as well as too narrow, and the levels' depths err with it. The edges' error also passes into the formation energies of charged states, and of those with a shallow or localised carrier.", "The remaining notes are on the crystal's structure and ground state.", "In a wide-gap oxide of Ti, V, Nb, Ta, Mo or W, the gap in r²SCAN is typically 0 to 15% below the measured edge of absorption, by our tests."], "caution": "Some of these results are doubtful; see the notes after them.", "structure": {"cell": {"a": 5.785, "c": 7.1}, "sites": [["Ba", "1a", 0, 0, 0], ["Ba", "2d", "1/3", "2/3", 0.3331], ["Mg", "1b", 0, 0, 0.5], ["Nb", "2d", "1/3", "2/3", 0.8212], ["O", "3e", 0.5, 0, 0], ["O", "6i", 0.1718, 0.8282, 0.6745]], "relaxed_in": "r²SCAN", "starting_structure": "a measured one from the Crystallography Open Database"}, "values": {"host_band_gap_eV": 4.27, "stable_charges": [1, 0], "further_charges_may_be_stable": true, "transition_levels": [{"charges": "+1/0", "above_valence_band_eV": null, "below_conduction_band_eV": null}], "formation_energy_with_fermi_level_at_valence_band_top_eV": {"+1": -3.53, "0": null}, "formation_energy_with_fermi_level_in_mid_gap_eV": -1.4, "growth_for_these_energies": {"favours_the_defect": "most", "chemical_potentials_from_elements_at_0_K_eV": {"La": -2.36, "Ba": -1.8}, "in_equilibrium_with": ["solid MgO from the Materials Project", "solid Ba₂Nb₅O₉ from the Materials Project", "solid La₃NbO₇ from the Materials Project"]}, "unpaired_electrons": {"+1": 0, "0": 1}}, "ground_state": {"method": "r²SCAN", "program": "our DFT code", "energy_above_hull_meV_per_atom": 0, "magnetic_order": "none"}, "notes_on_the_results": {"notes": ["Aligned by the mean electrostatic potential, HSE06's valence-band top lies 0.74 eV below r²SCAN's, and its conduction-band bottom 0.30 eV above r²SCAN's, whose gap is 3.24 eV with the supercell's settings. Unless it is said below, a deep level stays put while those edges move, so its depth changes by that edge's shift.", "The formation energies and levels are from single points in our DFT code with r²SCAN, at the same k-point, on the structures that VASP relaxed: the perfect cell's and the defect's at charges of +1 and 0, and also as the trapped electron distorts it. The elements' energies are our DFT code's too, as the chemical potentials are. The structures, the spins, the orbitals that decide which states count and the relaxation that follows a capture are VASP's. So are r²SCAN's own gap and band edges above.", "It isn't known whether the defect can turn negative.", "At a charge of +1, it has 12 O at 2.70 to 2.89 Å, where Ba had 12 O at 2.89 Å. At a charge of 0 the defect has the localised electron. 45% of its orbital is on one Nb, with 19% in all on two more Nb nearby. The first Nb's 6 bonds to O, of 1.94 to 2.12 Å, lengthen by between 0.03 and 0.06 Å.", "The following capture's numbers are only for information, and aren't settled, since the energy of one of its two charges isn't. At a charge of 0 the defect can capture a hole from the valence-band top, which frees 4.04 eV. The atoms then move, by 1.2 amu^½ Å in mass-weighted distance, and give 0.60 eV to phonons, so the emission peaks at 3.44 eV. Of that relaxation, 0.31 eV is the correction for the cell's size, mostly for the ions' polarisation beyond it. The motion and its forces are only those within the cell. By the forces that set off that motion, the phonons' mean energy is 82 meV, and so the Huang–Rhys factor is 7.3. That makes the band 0.52 eV wide at half its height in the cold, and 0.54 eV at 300 K. The two states' parabolas cross 5.0 eV up, which is the classical barrier to capture without light. Any error in HSE06's gap passes into these energies.", "Where La has a partly filled d or f shell, its levels are less sure, since r²SCAN misplaces such a shell. At a charge of −1 the extra electrons spread widely from each of the search's usual starting structures that settled in PBEsol, whose conduction band lies too low. So four distorted starting structures were relaxed again at a k-point where that band lies 0.11 eV higher. None gave a settled structure with those electrons localised in the gap. A DX centre isn't ruled out.", "At a charge of 0 the electron is loosely trapped. In our tests such ones came out up to 1.1 eV deeper than in HSE06, so that charge's energy and levels aren't settled.", "These numbers aren't settled, and are only for information. With the Fermi level at the valence-band top, the formation energy came out at 0.51 eV at a charge of 0. A localised carrier's energy is from an orbital of the distorted cell without it, and moves with its band edge from r²SCAN to HSE06. Counted from the valence-band top, the runs put the level (+1/0) at 4.04 eV.", "O₂ is taken as no richer than at 1000 K and 1 bar, and all else is at 0 K. With the Fermi level less than 3.53 eV above the valence-band top its energy is below zero, so it would form until it had pushed the Fermi level back."]}, "run_times": {"this_property": ["Our DFT code, r²SCAN single point, 5 runs: from 8 s (15 atoms, 4×4×4 k-mesh) to 3.7 min (90 atoms, 1 k-point, charged cell) on 4 vCPUs, summing to 6.3 min.", "Our DFT code, HSE06 single point with band energies (15 atoms, 36 k-points, bands at 2 k-points): 39 s on 16 vCPUs (AMD EPYC).", "Our DFT code, r²SCAN single point with band energies, 2 runs (15 atoms, 100 k-points): 9 s (bands at 4 k-points) and 14 s (bands at 16 k-points) on 4 vCPUs.", "Our DFT code, r²SCAN DFPT Γ-point phonons, permittivity and Born charges with their ground state (15 atoms, 4×4×4 k-mesh, further k-points of its own for the field's response): 44 s on 16 vCPUs (Intel Xeon).", "pydefect, finite-size charge corrections, 13 runs: 2 to 3 s each on 4 vCPUs, summing to 35 s.", "Its runs, timed or not, include those on the perfect crystal, and any on an element, but not those behind its hull of competing phases."]}}